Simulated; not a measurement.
{"formula": "HfZrGe2", "space_group": "R-3m", "property": "relaxed structure and formation energy", "method": {"name": "r²SCAN", "program": "dft", "known_error": "On alloys and other crystals with few anions or none in our tests, it missed measured formation enthalpies by 0.05 eV per atom and volumes by 1.5% on average. Its competing phases and elements may have used any of our builds. Put on one zero, their energies agreed within 0.13 meV per atom in nine of ten, but about one magnetic run in fifty ended in another state."}, "notes": ["A learned potential took the relaxation's first steps, and DFT finished it. No distortion of lower symmetry was looked for, except any that an order of spins or orbitals brings, so the crystal may be unstable against one.", "The values with spin–orbit coupling rest on a further run, with no atom moved. All the others leave it out.", "The hull is built from a list of measured and predicted phases of these elements, in the same method. Most of those were relaxed by a learned potential and then loosely by DFT, which in a few left the potential's cell as it was.", "In our tests the cohesive energies of 22 transition metals missed by 0.4 eV per atom on average, and a compound carries its elements' errors in proportion.", "The states at the Fermi level are averaged over about 0.1 eV.", "The formation energy is relative to hcp Hf, ω-Zr (lower in r²SCAN than its usual form) and diamond Ge."], "values": {"formation_energy_eV_per_atom": -0.769, "energy_above_hull_meV_per_atom": 27, "cohesive_energy_eV_per_atom": 5.72, "band_gap_eV": 0.0, "states_at_fermi_level_per_eV_per_atom": 0.21, "unenhanced_sommerfeld_coefficient_mJ_per_K2_per_mol_of_atoms": 0.49, "density_g_per_cm3": 8.54, "volume_Å3_per_atom": 20.16, "magnetic_order": "none", "formation_energy_with_spin_orbit_eV_per_atom": -0.772, "band_gap_with_spin_orbit_eV": 0.0, "states_at_fermi_level_with_spin_orbit_per_eV_per_atom": 0.2, "dimensions_of_bonding": 3, "is_polar": false, "nearest_neighbours_Å": {"Hf–Ge": 2.71, "Zr–Ge": 2.73}, "neighbours": {"Hf": "6 Ge at 2.71 Å [octahedron]", "Zr": "6 Ge at 2.73 Å [octahedron]", "Ge": "3 Hf at 2.71 Å and 3 Zr at 2.73 Å"}, "shortest_distances_of_other_pairs_Å": {"Ge–Ge": 3.82, "Hf–Zr": 3.85, "Hf–Hf": 3.85, "Zr–Zr": 3.85}, "lowest_mixture_of_other_formulas": [{"formula": "Hf3Zr2Ge4", "space_group": "P2_1/c", "share_of_atoms": 0.75, "formation_energy_eV_per_atom": -0.853, "structure_is_by_analogy": true}, {"formula": "ZrGe2", "space_group": "Cmcm", "share_of_atoms": 0.25, "formation_energy_eV_per_atom": -0.625, "structure_is_from": "the Materials Project"}], "energy_above_that_mixture_meV_per_atom": 27}, "structure": {"cell": {"a": 3.851, "c": 18.838}, "sites": [["Hf", "3a", 0, 0, 0], ["Zr", "3b", 0, 0, 0.5], ["Ge", "6c", 0, 0, 0.251]], "relaxed_in": "r²SCAN", "before_relaxation": {"source": "a calculated one from the Alexandria database", "space_group": "R-3m", "cell": {"a": 3.878, "c": 18.735}, "sites": [["Hf", "3a", 0, 0, 0], ["Zr", "3b", 0, 0, 0.5], ["Ge", "6c", 0, 0, 0.251]]}}, "notes_on_the_results": {"notes": ["Another structure of this formula, one from Alexandria in space group Pmc2_1, lies 12 meV per atom below the crystal. That structure has a formation energy of −0.781 eV per atom and 18.5 Å³ per atom, and is listed with 8 atoms in its primitive cell. On its own mesh of k-points, that structure's gap is zero in r²SCAN.", "No lower state came from starting with parallel spins.", "Its electrons could fill whole bands, but these overlap the next by at least 0.70 eV."]}, "run_times": {"relaxation_and_ground_state": ["The learned potential PET-MAD, first guess at the structure, which DFT may not use (4 atoms): 14 s on 4 vCPUs (AMD EPYC).", "r²SCAN single point, 4 runs (4 atoms): from 6 s (108 k-points, spin-polarised) to 8 s (500 k-points, spin-polarised, light settings) on 4 vCPUs (Intel Xeon), summing to 27 s.", "r²SCAN relaxation (4 atoms, 500 k-points, 5 steps): 10 s on 4 vCPUs (Intel Xeon).", "r²SCAN relaxation (4 atoms, 2,916 k-points, 4 steps): 9 s on 16 vCPUs (AMD EPYC).", "r²SCAN single point with band energies, 3 runs (4 atoms, 500 k-points): from 6 s (bands at 30 k-points) to 9 s (bands at 300 k-points) on 4 vCPUs (Intel Xeon), summing to 21 s.", "r²SCAN single point with band energies (4 atoms, 500 k-points, bands at 838 k-points): 8 s on 16 vCPUs (AMD EPYC).", "r²SCAN single point with density of states (4 atoms, 1,728 k-points): 13 s on 4 vCPUs (Intel Xeon).", "r²SCAN+SOC single point with density of states (4 atoms, 1,728 k-points): 15 s on 16 vCPUs (AMD EPYC).", "Together these used 14 vCPU-minutes."]}}